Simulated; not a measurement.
{"formula": "Hf3SiO8", "space_group": "P-43m", "property": "spin–orbit splittings at the band edges", "method": {"name": "r²SCAN with spin–orbit coupling", "program": "dft", "known_error": "In our tests on 11 semiconductors with no atom heavier than tellurium, r²SCAN's split-off energies were typically 5% under the measured ones (in Carrier and Wei, arXiv:cond-mat/0403409), while its gaps are usually too narrow, and its spin splittings have had only one test against measurement (Sakano et al., arXiv:1205.3005)."}, "notes": ["The bands, and so the gap, were made self-consistent with spin–orbit coupling, with no atom moved.", "Coordinates of k are in the reciprocal axes of the conventional cell.", "The remaining notes are on the crystal's structure and ground state.", "The gap in r²SCAN is typically 20 to 30% too narrow, by our tests."], "structure": {"cell": {"a": 4.999}, "sites": [["Hf", "3c", 0, 0.5, 0.5], ["Si", "1a", 0, 0, 0], ["O", "4e", 0.193, 0.193, 0.193], ["O", "4e", 0.6957, 0.6957, 0.6957]], "relaxed_in": "r²SCAN", "starting_structure": "a calculated one from the Alexandria database"}, "values": {"r²SCAN_gap_without_the_coupling_eV": 4.81, "r²SCAN_gap_with_the_coupling_eV": 4.8, "valence_top_at": "X", "conduction_bottom_at": "near k = (0.02, 0.02, 0.02)", "valence_spin_splitting_meV": 0, "valence_spin_splitting_coefficient_α_eV_Å": "under 0.05", "conduction_spin_splitting_meV": 7}, "ground_state": {"method": "r²SCAN", "program": "dft", "energy_above_hull_meV_per_atom": 69, "magnetic_order": "none"}, "notes_on_the_results": {"notes": ["Without the coupling, neither edge is a threefold level that lies clear of the other bands, so no split-off energy is given.", "Spins at the valence edge: the band's two branches lie within 1 meV of each other. Near X they have no splitting that is linear in k, or one with a coefficient under 0.05 eV Å.", "Spins at the conduction edge: the band's two branches lie 7.3 meV apart. The edge lies 0.045 Å⁻¹ from Γ, where time reversal makes them meet, and 3.3 meV lower than the band there. At Γ the level is fourfold, or nearly, so no one Rashba coefficient describes it. In the directions that were tried, a step of 0.004 Å⁻¹ parts the two levels nearest the gap as an α of up to 0.06 eV Å would, which doesn't count."]}, "run_times": {"this_property": ["r²SCAN+SOC single point with band energies (12 atoms, 5×5×5 k-mesh, with a search for the band edges): 94 s on 16 vCPUs (Intel Xeon)."]}}